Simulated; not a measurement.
{"formula": "Fr2NaLuCl6", "space_group": "Fm-3m", "property": "spin–orbit splittings at the band edges", "method": {"name": "r²SCAN with spin–orbit coupling", "program": "dft", "known_error": "In our tests on 11 semiconductors with no atom heavier than tellurium, r²SCAN's split-off energies were typically 5% under the measured ones (in Carrier and Wei, arXiv:cond-mat/0403409), while its gaps are usually too narrow, and its spin splittings have had only one test against measurement (Sakano et al., arXiv:1205.3005)."}, "notes": ["The bands, and so the gap, were made self-consistent with spin–orbit coupling, with no atom moved.", "The crystal has an inversion, which with time reversal keeps every level twofold, so no band's spins are split.", "The remaining notes are on the crystal's structure and ground state.", "Nearly all the compounds of Fr from which the hull is built are copies of like elements' compounds, so a missing competing phase is likelier than usual.", "The gap of a halide in r²SCAN+rVV10 is typically 25 to 35% too narrow, by our tests."], "values": {"r²SCAN_gap_without_the_coupling_eV": 6.0, "r²SCAN_gap_with_the_coupling_eV": 5.91, "valence_top_at": "Γ", "conduction_bottom_at": "Γ", "valence_spin_splitting_meV": 0, "valence_spin_splitting_coefficient_α_eV_Å": 0, "conduction_spin_splitting_meV": 0, "conduction_spin_splitting_coefficient_α_eV_Å": 0}, "structure": {"cell": {"a": 10.618}, "sites": [["Fr", "8c", 0.25, 0.25, 0.25], ["Na", "4a", 0, 0, 0], ["Lu", "4b", 0.5, 0.5, 0.5], ["Cl", "24e", 0.2576, 0, 0]], "relaxed_in": "r²SCAN+rVV10", "starting_structure": "a guess, made by putting other elements into another crystal's structure, with its cell estimated from like compounds, by learned potentials and a fit to DFT's volumes"}, "ground_state": {"method": "r²SCAN+rVV10", "program": "dft", "energy_above_hull_meV_per_atom": 0, "magnetic_order": "none"}, "notes_on_the_results": {"notes": ["Without the coupling, the valence edge at Γ is a threefold level. With it, the second pair of levels there lies under 1 meV lower than the first, and the third 9.8 meV lower. The closest fit to one threefold level has a split-off energy of 9.8 meV. That doesn't count as a value, since without the coupling another level lies only 85 meV beyond it, and may be among those pairs.", "Without the coupling, the conduction edge at Γ is a threefold level. With it, the second pair of levels there lies under 1 meV higher than the first, and the third 177 meV higher. The closest fit to one threefold level has a split-off energy of 177 meV, with the reverse of the coupling's sign in p orbitals. That doesn't count as a value, since without the coupling another level lies only 166 meV beyond it, and may be among those pairs."]}, "run_times": {"this_property": ["r²SCAN single point, 2 runs (10 atoms): 9 s (3×3×3 k-mesh) and 14 s (5×5×5 k-mesh) on 4 vCPUs (Intel Xeon).", "r²SCAN single point with band energies, 2 runs (10 atoms, 3×3×3 k-mesh): 9 s (bands at 2 k-points) and 16 s (bands at 20 k-points) on 4 vCPUs (Intel Xeon).", "r²SCAN+SOC single point with band energies (10 atoms, 3×3×3 k-mesh, with a search for the band edges over many further k-points): 80 s on 16 vCPUs (Intel Xeon).", "Together these used 25 vCPU-minutes."]}}